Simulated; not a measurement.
{"formula": "BaIrV2O8", "space_group": "P-3", "property": "lattice thermal conductivity", "of": {"temperature_K": 300}, "method": {"name": "harmonic phonons by finite displacements in r²SCAN", "program": "Our DFT code for the forces and phonopy 4.13 for the interpolation, with our own scripts for the force constants and sums", "known_error": "In our tests of r²SCAN, 11 of 136 crystals with a measured structure had an imaginary mode, and in 7 crystals whose lowest mode was at 20i to 73i cm⁻¹, VASP's lay within 9 cm⁻¹ of it."}, "notes": ["The values leave out spin–orbit coupling.", "The remaining notes are on the crystal's structure and ground state.", "The ground state's two gaps alone don't show whether spin–orbit coupling has inverted the bands.", "The magnetic orders were compared without spin–orbit coupling, which is strong on Ir, and can change which is lowest.", "r²SCAN can choose the wrong magnetic order, or give one to a crystal that really has none."], "caution": "Some of these results are doubtful; see the notes after them.", "structure": {"cell": {"a": 5.269, "c": 7.353}, "sites": [["Ba", "1a", 0, 0, 0], ["Ir", "1b", 0, 0, 0.5], ["V", "2d", "1/3", "2/3", 0.2706], ["O", "2d", "1/3", "2/3", 0.0459], ["O", "6g", 0.0616, 0.3189, 0.3352]], "relaxed_in": "r²SCAN", "starting_structure": "a calculated one from the Alexandria database"}, "values": {"conductivity_W_per_m_K": null}, "ground_state": {"method": "r²SCAN", "program": "our DFT code", "energy_above_hull_meV_per_atom": 59, "magnetic_order": "antiferromagnetic", "kind_of_order_is_decided_in_this_method": false}, "notes_on_the_results": {"notes": ["No conductivity was calculated, since the Boltzmann equation needs every phonon to be real.", "With so small a gap the electrons are smeared by 0.15 eV, as a metal's are, which can put some of them across it.", "There are imaginary modes at 4 of the 4 wavevectors that were calculated. The lowest calculated mode is 228i cm⁻¹ at A. It has 94% of its kinetic energy on O. O moves furthest. So the crystal would distort at 0 K, unless zero-point motion prevents it. Heat can make such a structure stable, which harmonic phonons can't show.", "The remaining notes are on the crystal's structure and ground state.", "The magnetic order is undecided, since the lowest states are too close to rank with confidence.", "Without a U, the gap in r²SCAN of a compound with moments on an open d shell can be several times too narrow.", "Spin–orbit coupling takes the ground state's largest spin moment from 0.45 to 0.17 μB."]}, "run_times": {"this_property": ["Our DFT code, r²SCAN single point, 60 runs (spin-polarised): from 30 s (24 atoms, 192 k-points) to 6.4 min (48 atoms, 96 k-points) on 16 vCPUs, summing to 3.1 h.", "phonopy, phonon spectrum and thermal properties from given force constants (12 atoms): 2 s on 4 vCPUs (AMD EPYC).", "phonopy, phonon density of states from given force constants (12 atoms): 2 s on 4 vCPUs (AMD EPYC).", "Together these used 50 vCPU-hours."]}}